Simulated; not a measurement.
{"material": "amorphous Ge₃₂As₁₄Se₅₄", "family": "infrared chalcogenide glasses", "design": {"base": "Se", "second": "As", "second_percent": 14, "third": "Ge", "third_percent": 32, "fourth": null, "fourth_percent": 0}, "nominal_atomic_percent": {"As": 14.0, "Ge": 32.0, "Se": 54.0}, "method": "A learned potential (a NEP) cooled 6 melts of about 100 atoms (starting temperature 1200 K) at 0.7 K/ps, under 0.3 GPa, and another, PET-MAD, annealed them. r²SCAN+rVV10 then relaxed each glass's atoms and volume at 0 K. The melts were cooled under a load, which was chosen to bring six trial glasses near their measured densities. So fast a quench leaves more disorder than a real glass has, and the composition may really crystallise or unmix. VASP then calculated the cells in r²SCAN+rVV10 at one k-point, without spin. A cell counts as relaxed if no force is over 0.15 eV/Å. A learned potential proposes how the ions follow a strain or a field, and directions in which it slides are pinned. That can leave one cell's modulus a fifth too high. The moduli are Voigt's averages, an upper bound. Neighbours are counted within 0.4 Å of the sum of their covalent radii but not across four-membered rings, and their means are over the atoms. The mean bond length averages each kind of bond's median. The formation energy is from the elements' crystals and molecules, whose runs had their own cutoff and k-meshes, with no correction. The electrons' responses are plain r²SCAN's. The spectrum is of independent electrons on a finer mesh, with the empty bands raised by HSE06's shift. Tauc's line is fitted where α is 100,000 to 400,000 per cm. The index is at 1550 nm, from that spectrum alone. The index leaves out the defects' absorption, below the Tauc gap or under 0.25 eV in r²SCAN. A nearly gapless cell's index can be a fifth from the others'.", "check_against_measurements": {"summary": "Against measurements on chalcogenide films and glasses, this method's mean error, and its root-mean-square error in a change, were: density 3% low and 4% (32 cases, and 1 with no value); Young's modulus 14% low and 20% (32 cases); index 7% high and 11% (18 cases); dielectric constant κ 4% high and 24% (8 cases, and 2 with no value); Tauc gap 22% low and 29% (27 cases). Over amorphous materials of all sorts, they were 1% high and 2% for 50 bond lengths, and 1% high and 13% for 53 coordination numbers. Between like materials the Tauc gap did no better than predicting no change. There were too few cases to judge dielectric constant κ. No formation energy or thermal conductivity was compared.", "properties": {"density": {"bar": "met", "least_change_taken_as_resolved": "10%"}, "Young's modulus": {"bar": "missed, with an error in a change of 20%, against a bar of 13% and 44% for predicting no change", "least_change_taken_as_resolved": "22%"}, "refractive index": {"bar": "missed, with an error in a change of 11%, against a bar of 3.5% and 22% for predicting no change", "least_change_taken_as_resolved": "13%"}, "mean bond length": {"bar": "missed, with an error in a change of 2.7% among films, against a bar of 2% and 22% for predicting no change", "least_change_taken_as_resolved": "4%"}, "mean coordination number": {"bar": "missed, with an error in a change of 13% (15% among films), against a bar of 10% and 69% for predicting no change", "least_change_taken_as_resolved": "17%"}}, "failed": {"Tauc gap, between like materials": "an error in a change of 29%, against a bar of 9% and 24% for predicting no change"}}, "remarks": ["Tauc's line is fitted to the cells' mean r²SCAN spectrum of independent electrons, raised by that much, where α is 100,000 to 400,000 cm⁻¹."], "density_g_per_cm3": {"mean": 4.45, "standard_error": 0.012, "cells": 6}, "youngs_modulus_gpa": {"mean": 21.106, "standard_error": 0.361, "cells": 6}, "refractive_index": {"mean": 2.874, "standard_error": 0.021, "cells": 4}, "static_dielectric_constant": {"mean": 12.121, "standard_error": 0.683, "cells": 3}, "tauc_gap_ev": {"mean": 1.407, "standard_error": 0.051, "cells": 4}, "mean_coordination": {"mean": 2.763, "standard_error": 0.006, "cells": 6}, "mean_bond_length_angstrom": {"mean": 2.421, "standard_error": 0.002, "cells": 6}, "formation_energy_ev_per_atom": {"mean": -0.132, "standard_error": 0.001, "cells": 6}, "reuss_lower_bound_on_youngs_modulus_gpa": 18.959, "neighbours": {"As": {"As": {"number": 1.0, "median_distance_angstrom": 2.506}, "Ge": {"number": 0.798, "median_distance_angstrom": 2.49}, "Se": {"number": 1.214, "median_distance_angstrom": 2.423}}, "Ge": {"As": {"number": 0.349, "median_distance_angstrom": 2.49}, "Ge": {"number": 0.229, "median_distance_angstrom": 2.551}, "Se": {"number": 3.104, "median_distance_angstrom": 2.403}}, "Se": {"As": {"number": 0.315, "median_distance_angstrom": 2.423}, "Ge": {"number": 1.84, "median_distance_angstrom": 2.403}}}, "spectrum": {"note": "Near and below the gap it includes the defect states that so fast a quench leaves.", "photon_energy_ev": [0.4, 0.9, 1.4, 1.9, 2.4, 2.9, 3.4, 3.9, 4.4], "epsilon_2": [0.0, 0.0, 0.455, 1.918, 4.168, 6.593, 7.73, 8.445, 9.365]}, "notes_on_the_results": {"remarks": ["Cell 2 gave no response to a field. The electrons didn't reach self-consistency.", "HSE06's highest filled and lowest empty levels at Γ, which may be a defect's, lie 1.09, 1.38, 1.70, 1.29 eV apart in the cells. It puts the six levels on each side of the gap 0.47 eV further apart, on average, than r²SCAN does.", "The cells' own indices are 2.833, 2.932, 2.854, 2.875, and those cells' mean density is 4.451 g/cm³."]}, "run_times": ["melt and quench on a learned NEP in LAMMPS, and an anneal on PET-MAD-S 1.6, 6 runs (100 atoms): 696 to 1,117 s each on 4 vCPUs (AMD EPYC, Intel Xeon).", "r²SCAN+rVV10 relaxation in VASP, 6 runs (100 atoms): 762 to 1,647 s each on 16 vCPUs (AMD EPYC, Intel Xeon).", "r²SCAN response to a field in VASP, 3 runs (100 atoms): 1,469 to 1,966 s each on 16 vCPUs (AMD EPYC).", "r²SCAN+rVV10 force constants in VASP, 3 runs (100 atoms): 426 to 568 s each on 16 vCPUs (AMD EPYC, Intel Xeon).", "r²SCAN+rVV10 elastic constants in VASP, 6 runs (100 atoms): 888 to 1,367 s each on 16 vCPUs (AMD EPYC, Intel Xeon).", "HSE06 levels in VASP, 4 runs (100 atoms): 226 to 389 s each on 16 vCPUs (AMD EPYC, Intel Xeon).", "r²SCAN optical spectrum in VASP, 4 runs (100 atoms): 350 to 778 s each on 16 vCPUs (AMD EPYC, Intel Xeon).", "r²SCAN response to a field in VASP, with no result: 11,811 s on 16 vCPUs (AMD EPYC)."]}